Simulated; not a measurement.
{"formula": "BaSi2P2", "space_group": "P4_2mc", "property": "point defect", "of": {"defect": "As on P's site"}, "method": {"name": "r²SCAN supercell at one k-point, searched from several starting structures in PBEsol, corrected for its size, and set against HSE06's band edges", "program": "VASP 6.6.1, with our DFT code for the band edges and the permittivity, and pydefect 0.10.1 for the correction"}, "notes": ["Charges from +2 to −2 were calculated, in a supercell of 60 atoms whose images lie 10.6 Å apart. There, at one mean-value k-point, away from Γ, VASP relaxed 15 defect structures with PBEsol, and then, with r²SCAN, the best at each charge that the defect held. A relaxation stops, often at its first step in the second functional, once it is predicted to gain under 4 meV more in the first or 8 meV in the second, and that gain is counted. One that runs out of steps may have up to 50 meV left. The size correction (after Kumagai and Oba) uses a static permittivity of 14.7 to 16.7 by axis.", "An electron that might trap itself beside it wasn't sought. Only the nearest neighbours are listed, so longer bonds may be left out."], "structure": {"cell": {"a": 7.509, "c": 8.347}, "sites": [["Ba", "2a", 0, 0, 0], ["Ba", "2c", 0, 0.5, 0.0302], ["Si", "4e", 0.1671, 0.5, 0.6136], ["Si", "4e", 0.3347, 0.5, 0.3704], ["P", "8f", 0.2382, 0.257, 0.7578]], "relaxed_in": "r²SCAN", "starting_structure": "a guess, made by putting other elements into another crystal's structure, and relaxing or resizing it with learned potentials"}, "values": {"host_band_gap_eV": 1.34, "stable_charges": [0], "transition_levels": [], "formation_energy_with_fermi_level_at_valence_band_top_eV": {"0": 0.1}, "formation_energy_with_fermi_level_in_mid_gap_eV": 0.1, "growth_for_these_energies": {"favours_the_defect": "most", "chemical_potentials_from_elements_at_0_K_eV": {"As": -0.42, "P": -0.55}, "in_equilibrium_with": ["elemental Si", "solid Ba₃Si₄As₆ (structure by analogy)"]}}, "ground_state": {"method": "r²SCAN", "program": "our DFT code", "energy_above_hull_meV_per_atom": 0, "magnetic_order": "none"}, "notes_on_the_results": {"notes": ["Aligned by the mean electrostatic potential, HSE06's valence-band top lies 0.26 eV below r²SCAN's, and its conduction-band bottom 0.20 eV above r²SCAN's, whose gap is 0.87 eV with the supercell's settings. Unless it is said below, a deep level stays put while those edges move, so its depth changes by that edge's shift.", "The defect is neutral at every Fermi level, with no level in the gap.", "At a charge of 0, it has 2 Si at 2.35 Å, where P had 2 Si at 2.25 Å.", "The remaining notes are on the crystal's structure and ground state.", "At its size, the gap in r²SCAN is typically 20 to 40% too narrow, by our tests, and can be under half the real one."], "on_the_method": {"known_error": "This sort of defect wasn't checked systematically, but donors' levels deeper than 0.1 eV were 0.4 eV from measured ones on average, and anion vacancies' 0.6 eV; formation energies were 0.5 eV off for Schottky and Frenkel pairs, nearly all in halides, and a like calculation of neutral oxygen vacancies was 0.8 eV off."}}, "run_times": {"this_property": ["Our DFT code, r²SCAN single point (20 atoms, 3×3×3 k-mesh): 17 s on 4 vCPUs (Intel Xeon).", "Our DFT code, HSE06 single point with band energies (20 atoms, 32 k-points, bands at 2 k-points): 4.5 min on 16 vCPUs (Intel Xeon).", "Our DFT code, r²SCAN single point with band energies (20 atoms, 54 k-points, bands at 4 k-points): 25 s on 4 vCPUs (Intel Xeon).", "Our DFT code, r²SCAN DFPT Γ-point phonons, permittivity and Born charges with their ground state (20 atoms, 48 k-points, further k-points of its own for the field's response): 1.7 min on 16 vCPUs (AMD EPYC).", "pydefect, finite-size charge corrections, 12 runs: 2 to 3 s each on 4 vCPUs (AMD EPYC), summing to 29 s.", "Its runs, timed or not, include those on the perfect crystal, and any on an element, but not those behind its hull of competing phases."]}}